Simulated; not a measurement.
{"formula": "MgZr4Co5", "space_group": "P4/mmm", "property": "Bader charges", "method": {"name": "r²SCAN, with Bader's analysis of the density", "program": "our DFT code", "known_error": "In our tests on over 100 crystals, our DFT code's and VASP's mean charges of an element differed by 0.01 e in the median, and by about 0.3 e at most, in perchlorates, where our DFT code's match a calculation with all the electrons."}, "notes": ["Sites are numbered by element in the order of the structure's list, and are given only where an element's atoms differ by 0.05 e or more.", "A Bader charge is not an oxidation state: in a salt it's usually smaller, and in an alloy it also counts how the atoms share the space.", "Our own script averages the atoms' charges, and gives any maximum of the density on a bond between two like atoms of a non-metal or metalloid to those atoms.", "Electrons between the atoms, as in an electride, count as an atom's unless the density has a maximum there.", "The remaining notes are on the crystal's structure and ground state.", "r²SCAN puts the magnetic metals Cr, Fe and Co too low in energy beside many of their compounds, so one that has been made can seem unstable, most of all where that element is among its competing phases.", "r²SCAN can give a metal moments that are too large, or that the real one lacks, and can choose the wrong order."], "caution": "The crystal's structure or ground state is in some doubt; see the notes after the results.", "structure": {"cell": {"a": 3.199, "c": 15.77}, "sites": [["Mg", "1a", 0, 0, 0], ["Zr", "2g", 0, 0, 0.1928], ["Zr", "2g", 0, 0, 0.3979], ["Co", "1d", 0.5, 0.5, 0.5], ["Co", "2h", 0.5, 0.5, 0.1018], ["Co", "2h", 0.5, 0.5, 0.2962]], "relaxed_in": "r²SCAN", "starting_structure": "a calculated one from the Alexandria database"}, "values": {"mean_charges_e": {"Mg": 1.54, "Zr": 1.35, "Co": -1.39}, "charges_of_unlike_sites_e": {"Co1": -1.34, "Co2": -1.51, "Co3": -1.29}, "mean_basin_volumes_Å3": {"Mg": 5.9, "Zr": 14.3, "Co": 19.7}}, "ground_state": {"method": "r²SCAN", "program": "our DFT code", "energy_above_hull_meV_per_atom": 36, "magnetic_order": "ferrimagnetic", "kind_of_order_is_decided_in_this_method": false}, "notes_on_the_results": {"notes": ["The remaining notes are on the crystal's structure and ground state.", "The magnetic order is undecided, since the lowest states are too close to rank with confidence.", "In its magnetic order, a distortion shifts atoms by up to 0.01 Å, which is averaged out in the structure that is given."]}, "run_times": {"this_property": ["Our DFT code, r²SCAN single point with Bader charges (10 atoms, 512 k-points, spin-polarised): 3.3 min on 4 vCPUs (Intel Xeon)."]}}